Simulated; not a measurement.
{"formula": "Cs3Sc2NpTe6", "space_group": "C2/m", "property": "Bader charges", "method": {"name": "r²SCAN+rVV10, with Bader's analysis of the density", "program": "our DFT code", "known_error": "In our tests on over 100 crystals, our DFT code's and VASP's mean charges of an element differed by 0.01 e in the median, and by about 0.3 e at most, in perchlorates, where our DFT code's match a calculation with all the electrons."}, "notes": ["A Bader charge is not an oxidation state: in a salt it's usually smaller, and in an alloy it also counts how the atoms share the space.", "Our own script averages the atoms' charges, and gives any maximum of the density on a bond between two like atoms of a non-metal or metalloid to those atoms.", "The values leave out spin–orbit coupling.", "The remaining notes are on the crystal's structure and ground state.", "A partly filled 5f shell has several states in r²SCAN, and a calculation can end in one that is up to 0.1 eV per atom above the lowest, with another gap and another ranking of the magnetic orders.", "The ground state's moments on neptunium are the spins alone, without the orbital moments that spin–orbit coupling brings. The real moments on neptunium, and their order, may be quite different, or they may vanish.", "The ground state's band edges weren't searched for again with spin–orbit coupling, so its gap with that may be too wide. The ground state's two gaps alone don't show whether spin–orbit coupling has inverted the bands.", "With moments on an open 5f shell, the gap in r²SCAN+rVV10 was typically one to two thirds of HSE06's in our tests, both without spin–orbit coupling, which may narrow them.", "With spin–orbit coupling a gap in r²SCAN+rVV10 is usually too narrow, unless the bands are inverted, so it needn't be nearer the real one than the gap without.", "r²SCAN+rVV10 can choose the wrong magnetic order, or give one to a crystal that really has none."], "caution": "The crystal's structure or ground state is in some doubt; see the notes after the results.", "values": {"mean_charges_e": {"Cs": 0.75, "Sc": 1.72, "Np": 1.68, "Te": -1.23}, "mean_basin_volumes_Å3": {"Cs": 39.2, "Sc": 12.3, "Np": 23.9, "Te": 46.9}}, "structure": {"cell": {"a": 7.654, "b": 13.271, "c": 9.184, "beta": 106.22}, "sites": [["Cs", "2a", 0, 0, 0], ["Cs", "4g", 0, 0.3396, 0], ["Sc", "4h", 0, 0.1674, 0.5], ["Np", "2d", 0, 0.5, 0.5], ["Te", "4i", 0.2104, 0, 0.6843], ["Te", "8j", 0.2377, 0.3244, 0.6871]], "relaxed_in": "r²SCAN+rVV10", "starting_structure": "a calculated one from the Alexandria database"}, "ground_state": {"method": "r²SCAN+rVV10", "program": "our DFT code", "energy_above_hull_meV_per_atom": 0, "magnetic_order": "antiferromagnetic"}, "notes_on_the_results": {"notes": ["The remaining notes are on the crystal's structure and ground state.", "In its magnetic order, a distortion strains the crystal by up to 0.2%, which is averaged out in the structure that is given."]}, "run_times": {"this_property": ["Our DFT code, r²SCAN+rVV10 single point with Bader charges (24 atoms, 60 k-points, spin-polarised): 33 min on 16 vCPUs (Intel Xeon)."]}}